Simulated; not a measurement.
{"series": "Fe on Al's site in different crystals, at a charge of +2, as a scatterer of heat", "what_changes": "the host, in order of its own conductivity", "about": "These values are gathered from the members' own records, and the series may have further members that aren't given here. A pair of members is compared in the methods that have both. The methods disagree on it if two put it in opposite orders, each by more than any stated margin, and it's otherwise too close to tell if one is within that margin. Signs are counted likewise. A percentage is null where the mean size is within the margin. Agreement between methods doesn't show that they're right.", "quantities": [{"quantity": "the thermal resistivity that 1e20 defects per cm³ add at 300 K, in m K/kW", "methods_and_checks": ["Each value is from VASP's force constants in that method, our T-matrix for one defect, and phono3py's Boltzmann equation, with our own sum over the three lowest branches. HSE06 and PBEsol take part of their force constants from r²SCAN, so the three aren't independent. Scattering by free carriers is left out, and for dopants that give them the measured added resistivity is typically four times r²SCAN's. For other impurities r²SCAN's is typically off by a factor of 1.6, either way. Both missed our pass mark of 1.5. Defects nearly always lower the conductivity, so the tally of signs says little here."], "members": [{"member": "Al2O3", "r²SCAN": 4.45, "HSE06": 4.58, "PBEsol": 4.77}, {"member": "AlN", "note": "It's rough in r²SCAN, for a reason that its own record gives.", "r²SCAN": 5.67}]}, {"quantity": "the fall in the conductivity, as a mean over directions, at 300 K with 1e20 defects per cm³, in per cent", "methods_and_checks": ["Each value is from VASP's force constants in that method, our T-matrix for one defect, and phono3py's Boltzmann equation, with our own sum over the three lowest branches. HSE06 and PBEsol take part of their force constants from r²SCAN, so the three aren't independent. Scattering by free carriers is left out, and for dopants that give them the measured added resistivity is typically four times r²SCAN's. For other impurities r²SCAN's is typically off by a factor of 1.6, either way. Both missed our pass mark of 1.5. Defects nearly always lower the conductivity, so the tally of signs says little here."], "members": [{"member": "Al2O3", "r²SCAN": 14.7, "HSE06": 14.4, "PBEsol": 14.6}, {"member": "AlN", "note": "It's rough in r²SCAN, for a reason that its own record gives.", "r²SCAN": 65.8}]}, {"quantity": "the guest's mean stiffness against being moved alone, as a change in per cent from that of the atom that it replaces", "methods_and_checks": ["Each value is from VASP's force constants in that method, our T-matrix for one defect, and phono3py's Boltzmann equation, with our own sum over the three lowest branches. HSE06 and PBEsol take part of their force constants from r²SCAN, so the three aren't independent. Scattering by free carriers is left out, and for dopants that give them the measured added resistivity is typically four times r²SCAN's. For other impurities r²SCAN's is typically off by a factor of 1.6, either way. Both missed our pass mark of 1.5."], "members": [{"member": "Al2O3", "r²SCAN": 57.0, "HSE06": 59.0, "PBEsol": 60.0}, {"member": "AlN", "note": "It's rough in r²SCAN, for a reason that its own record gives.", "r²SCAN": 11.0}]}]}